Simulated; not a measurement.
{"formula": "RhP2", "space_group": "P2_1/c", "property": "band gap under pressure", "method": {"name": "r²SCAN, from cells of slightly less and more volume with the shape and atoms relaxed, at 0 K", "program": "dft", "known_error": "In our tests of r²SCAN on nine mostly stiff crystals without moments, the gap's dE/d ln V was on average 1.0 eV from the measured one and its dE/dP 7 meV per GPa, though a soft crystal's error per GPa can be many times that."}, "caution": "Some of these results are doubtful; see the notes after them.", "values": {"gap_slope_with_pressure_meV_per_GPa": null, "gap_slope_with_log_volume_eV": null, "least_direct_gap_slope_with_log_volume_eV": -0.73, "hydrostatic_bulk_modulus_GPa": 180}, "structure": {"cell": {"a": 5.766, "b": 5.81, "c": 5.858, "beta": 112.47}, "sites": [["Rh", "4e", 0.2278, 0.0016, 0.2105], ["P", "4e", 0.1656, 0.1226, 0.8131], ["P", "4e", 0.3398, 0.6199, 0.1335]], "relaxed_in": "r²SCAN", "starting_structure": "a calculated one from the Materials Project"}, "ground_state": {"method": "r²SCAN", "program": "dft", "energy_above_hull_meV_per_atom": 0, "band_gap_eV": 0.45, "magnetic_order": "none"}, "notes_on_the_results": {"notes": ["With 2% less and more volume (steps of 0.02 in ln V), and the shape and atoms relaxed, the pressure changes by +3.76 and −3.43 GPa, which is a bulk modulus of 180 GPa. Each 1% of volume changes a by 0.34%, b by 0.30% and c by 0.31%, and the angles too.", "The r²SCAN gap changes by +27 meV when squeezed and by −49 meV when stretched. Those make no single slope, as the top of the valence bands moves to another k-point when squeezed. The squeezed side alone gives a dE/d ln V of −1.35 eV and the stretched side −2.46, and neither counts as a result.", "The least direct gap changes by +14 meV when squeezed and by −15 meV when stretched, so its dE/d ln V is −0.73 eV and its dE/dP is 4.0 meV per GPa.", "A slope of under 1 eV in the volume is within the method's error, so even its sign is unsure.", "The remaining notes are on the crystal's structure and ground state.", "In r²SCAN, a gap as narrow as this crystal's is often half the real one, or less."]}, "run_times": {"this_property": ["r²SCAN relaxation in a fixed cell, 7 runs (12 atoms, 252 k-points): from 10 s (2 steps) to 43 s (4 steps) on 16 vCPUs, summing to 2.8 min.", "r²SCAN single point with band energies, 3 runs (12 atoms, 128 k-points, bands at 97 k-points): 5 to 9 s each on 16 vCPUs, summing to 19 s.", "Together these used 50 vCPU-minutes."]}}